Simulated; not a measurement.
{"formula": "Ba2Sr4N3I3", "space_group": "P-3m1", "property": "spin–orbit splittings at the band edges", "method": {"name": "r²SCAN with spin–orbit coupling", "program": "dft", "known_error": "In our tests on 11 semiconductors with no atom heavier than tellurium, r²SCAN's split-off energies were typically 5% under the measured ones (in Carrier and Wei, arXiv:cond-mat/0403409), while its gaps are usually too narrow, and its spin splittings have had only one test against measurement (Sakano et al., arXiv:1205.3005)."}, "notes": ["The bands, and so the gap, were made self-consistent with spin–orbit coupling, with no atom moved.", "The crystal has an inversion, which with time reversal keeps every level twofold, so no band's spins are split.", "The remaining notes are on the crystal's structure and ground state.", "The gap in r²SCAN+rVV10 is typically 20 to 30% too narrow, by our tests."], "values": {"r²SCAN_gap_without_the_coupling_eV": 1.27, "r²SCAN_gap_with_the_coupling_eV": 1.28, "valence_top_at": "M", "conduction_bottom_at": "M", "valence_spin_splitting_meV": 0, "valence_spin_splitting_coefficient_α_eV_Å": 0, "conduction_spin_splitting_meV": 0, "conduction_spin_splitting_coefficient_α_eV_Å": 0}, "structure": {"cell": {"a": 4.047, "c": 23.724}, "sites": [["Ba", "2d", "1/3", "2/3", 0.0623], ["Sr", "2c", 0, 0, 0.2842], ["Sr", "2d", "1/3", "2/3", 0.6062], ["N", "1a", 0, 0, 0], ["N", "2d", "1/3", "2/3", 0.339], ["I", "1b", 0, 0, 0.5], ["I", "2d", "1/3", "2/3", 0.8217]], "relaxed_in": "r²SCAN+rVV10", "starting_structure": "a calculated one, made by putting other elements into a structure from the Materials Project or the Crystallography Open Database and relaxing it with the learned potential PET-OMat"}, "ground_state": {"method": "r²SCAN+rVV10", "program": "dft", "energy_above_hull_meV_per_atom": 7, "magnetic_order": "none"}, "notes_on_the_results": {"notes": ["Without the coupling, neither edge is a threefold level that lies clear of the other bands, so no split-off energy is given."]}, "run_times": {"this_property": ["r²SCAN single point, 2 runs (12 atoms): 10 s (36 k-points) and 15 s (144 k-points) on 4 vCPUs (Intel Xeon).", "r²SCAN single point with band energies, 2 runs (12 atoms, 36 k-points): 16 s (bands at 19 k-points) and 21 s (bands at 32 k-points) on 4 vCPUs (Intel Xeon).", "r²SCAN+SOC single point with band energies (12 atoms, 36 k-points, with a search for the band edges over many further k-points): 6 s on 16 vCPUs (AMD EPYC).", "Together these used 5.7 vCPU-minutes."]}}